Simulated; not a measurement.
{"formula": "YNbO4", "space_group": "I4_1/amd", "property": "phonon spectrum", "method": {"name": "harmonic phonons by finite displacements in r²SCAN", "program": "The DFT code for the forces and phonopy 4.13 for the interpolation, with our own scripts for the force constants and sums", "known_error": "In our tests of r²SCAN on insulators without moments, the highest optical frequency at Γ, without any longitudinal shift, was typically 1.3% from the measured one (91 crystals) and the entropy at 298 K 1.2% (62), with nine in ten within about 6 and 4%, but one soft polar mode was 30% too low."}, "notes": ["The force constants are from frozen waves at 7 distinct wavevectors, on a superlattice that is at least 13 Å across.", "The LO–TO splitting is from Born charges and ε∞ found by perturbation theory with r²SCAN.", "The sums over the modes are given whether or not the crystal survives to each temperature, and leave out anharmonicity and thermal expansion.", "An instability between the calculated wavevectors could be missed, as could a weak one to a uniform strain.", "The Debye temperature is that of a Debye spectrum with the same mean frequency, and can lie far from the usual one, which rests on the sound waves.", "The dispersion's lines are in the reciprocal axes of the conventional cell, and run from Γ up to the wave that doubles the primitive cell. A point with * is interpolated, which is least sure for the lowest branches, and can make a real mode imaginary. At ζ = 0 the longitudinal modes have their shift for that direction.", "Wavevectors q are in the reciprocal axes of the conventional cell.", "The remaining notes are on the crystal's structure and ground state.", "In a wide-gap oxide of Ti, V, Nb, Ta, Mo or W, the gap in r²SCAN is typically 0 to 15% below the measured edge of absorption, by our tests."], "caution": "The crystal's structure or ground state is in some doubt; see the notes after the results.", "structure": {"origin_choice": 2, "cell": {"a": 7.246, "c": 6.661}, "sites": [["Y", "4a", 0, 0.75, 0.125], ["Nb", "4b", 0, 0.25, 0.375], ["O", "16h", 0, 0.0583, 0.1933]], "relaxed_in": "r²SCAN", "starting_structure": "a calculated one from the Alexandria database"}, "values": {"has_imaginary_modes": false, "highest_frequency_cm-1": 911, "optical_frequencies_at_gamma_cm-1": [87, 104, 104, 125, 125, 140, 152, 152, 166, 170, 206, 216, 216, 225, 243, 243, 269, 269, 314, 333, 350, 350, 367, 410, 426, 724, 724, 736, 762, 778, 778, 889, 907], "frequencies_at_zone_boundary_cm-1": {"q = (0, 0, 1)": [56, 56, 104, 104, 113, 113, 154, 154, 164, 164, 186, 186, 193, 193, 222, 222, 233, 233, 256, 256, 270, 270, 332, 332, 358, 358, 412, 412, 718, 718, 789, 789, 835, 835, 891, 891], "q = (1/2, 0, 1/2)": [72, 79, 92, 110, 115, 117, 133, 153, 172, 173, 178, 195, 203, 206, 211, 224, 231, 250, 251, 274, 274, 301, 317, 331, 343, 377, 385, 443, 729, 733, 736, 776, 790, 875, 894, 903], "q = (1/2, 1/2, 0)": [76, 76, 129, 129, 145, 145, 148, 148, 154, 154, 178, 178, 189, 189, 215, 215, 222, 222, 270, 270, 273, 273, 308, 308, 377, 377, 411, 411, 733, 733, 770, 770, 852, 852, 889, 889]}, "dispersion_cm-1": {"(ζ, 0, 0)": {"ζ = 0": [0, 0, 0, 87, 104, 104, 125, 125, 140, 152, 153, 166, 170, 206, 216, 225, 243, 243, 267, 269, 293, 314, 333, 350, 350, 367, 410, 426, 724, 736, 762, 778, 778, 875, 889, 907], "ζ = 1/2": [43, 60, 98, 113, 131, 137, 142, 149, 155, 159, 176, 177, 183, 191, 211, 218, 234, 236, 246, 261, 282, 298, 306, 345, 349, 386, 396, 426, 721, 734, 768, 783, 815, 864, 887, 897], "ζ = 1": [56, 56, 104, 104, 113, 113, 154, 154, 164, 164, 186, 186, 193, 193, 222, 222, 233, 233, 256, 256, 270, 270, 332, 332, 358, 358, 412, 412, 718, 718, 789, 789, 835, 835, 891, 891]}, "(ζ, ζ, 0)": {"ζ = 0": [0, 0, 0, 87, 104, 104, 125, 125, 140, 152, 153, 166, 170, 206, 216, 225, 243, 243, 267, 269, 293, 314, 333, 350, 350, 367, 410, 426, 724, 736, 762, 778, 778, 875, 889, 907], "ζ = 1/4*": [40, 64, 95, 104, 122, 129, 130, 139, 139, 152, 173, 177, 179, 187, 226, 227, 232, 237, 249, 256, 292, 315, 317, 335, 341, 390, 401, 424, 728, 735, 763, 776, 806, 870, 889, 900], "ζ = 1/2": [76, 76, 129, 129, 145, 145, 148, 148, 154, 154, 178, 178, 189, 189, 215, 215, 222, 222, 270, 270, 273, 273, 308, 308, 377, 377, 411, 411, 733, 733, 770, 770, 852, 852, 889, 889]}, "(0, 0, ζ)": {"ζ = 0": [0, 0, 0, 87, 104, 104, 125, 125, 140, 152, 152, 166, 206, 216, 216, 225, 243, 243, 269, 269, 293, 314, 333, 350, 350, 379, 410, 426, 724, 724, 762, 778, 778, 883, 889, 907], "ζ = 1/2": [58, 58, 89, 89, 98, 98, 112, 139, 164, 185, 189, 203, 203, 225, 225, 233, 239, 246, 246, 278, 278, 306, 314, 314, 316, 379, 384, 454, 729, 729, 741, 777, 777, 877, 896, 908], "ζ = 1": [56, 56, 104, 104, 113, 113, 154, 154, 164, 164, 186, 186, 193, 193, 222, 222, 233, 233, 256, 256, 270, 270, 332, 332, 358, 358, 412, 412, 718, 718, 789, 789, 835, 835, 891, 891]}}, "density_of_states": {"bin_width_cm-1": 50, "percent_of_modes": [1, 7, 14, 15, 14, 9, 8, 6, 3, 0, 0, 0, 0, 0, 7, 5, 2, 7, 1]}, "mean_frequency_cm-1": 351, "mean_frequency_by_element_cm-1": {"Y": 174, "Nb": 284, "O": 411}, "debye_temperature_of_the_mean_frequency_K": 673, "widest_gap_cm-1": 264, "branch_groups": [{"branches": 28, "range_cm-1": [0, 454], "kinetic_energy_percent": {"O": 61, "Y": 21, "Nb": 18}}, {"branches": 8, "range_cm-1": [718, 911], "kinetic_energy_percent": {"O": 87, "Nb": 13}}], "zero_point_energy_meV_per_atom": 65.2, "vibrational_free_energy_meV_per_atom": {"50 K": 65, "100 K": 63, "200 K": 52, "298 K": 33, "600 K": -61, "1000 K": -241}, "vibrational_entropy_J_per_K_mol_atoms": {"50 K": 1.5, "100 K": 5.9, "200 K": 14.9, "298 K": 22.0, "600 K": 36.9, "1000 K": 49.0}, "isochoric_heat_capacity_J_per_K_mol_atoms": {"50 K": 3.5, "100 K": 9.7, "200 K": 16.1, "298 K": 19.2, "600 K": 23.0, "1000 K": 24.2}, "isochoric_specific_heat_at_298_K_J_per_g_K": 0.47, "mean_on_site_force_constant_N_per_m": {"Y": 193, "Nb": 760, "O": 228}, "rms_displacement_along_one_axis_at_298_K_Å": {"Y": 0.075, "Nb": 0.071, "O": 0.107}, "rms_displacement_along_one_axis_at_0_K_Å": {"Y": 0.037, "Nb": 0.034, "O": 0.064}, "rms_displacement_by_axis_at_298_K_Å": {"Y": {"c": 0.074, "perpendicular to c": 0.075}, "Nb": {"c": 0.063, "perpendicular to c": 0.074}, "O": {"c": 0.102, "perpendicular to c": 0.109}}}, "measured": ["Measured on YNbO4 (M fergusonite (monoclinic), C2/c): highest zone-centre phonon 815 cm⁻¹ (powder, Raman-active modes only, Raman spectroscopy).", "Measured on YNbO4 (M fergusonite (monoclinic), C2/c): highest zone-centre phonon 832 cm⁻¹ (Raman-active modes only, Raman spectroscopy)."], "ground_state": {"method": "r²SCAN", "program": "dft", "energy_above_hull_meV_per_atom": 121, "magnetic_order": "none"}, "notes_on_the_results": {"notes": ["The optical frequencies at Γ are without the shift of the longitudinal modes, which takes none above the highest.", "The zone's boundary is listed only where a wave doubles the cell. The softest mode there has 48% of its kinetic energy on Nb, 33% on Y and 19% on O, and moves the atoms mostly perpendicular to c. Nb moves furthest.", "The remaining notes are on the crystal's structure and ground state.", "The crystal lies 121 meV per atom above another structure of this formula, a measured one (COD 1530910) in space group C2/c."]}, "run_times": {"this_property": ["r²SCAN single point, 29 runs: from 12 s (12 atoms, 4×4×4 k-mesh) to 40 s (24 atoms, 32 k-points) on 4 vCPUs (Intel Xeon), summing to 15 min.", "r²SCAN single point, 12 runs (48 atoms, 16 k-points): 17 to 28 s each on 16 vCPUs (Intel Xeon), summing to 4.5 min.", "r²SCAN DFPT permittivity and Born charges with their ground state (12 atoms, 4×4×4 k-mesh, further k-points of its own for the field's response): 8 s on 16 vCPUs (Intel Xeon).", "phonopy, phonon spectrum and thermal properties from given force constants (12 atoms): 4 s on 4 vCPUs (AMD EPYC).", "phonopy, phonon density of states from given force constants (12 atoms): 3 s on 4 vCPUs (AMD EPYC).", "phonopy, phonon dispersion from given force constants (12 atoms): 1 s on 4 vCPUs (AMD EPYC).", "Together these used 2.2 vCPU-hours."]}}